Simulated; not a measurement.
{"formula": "NdSe2", "space_group": "P2_1/c", "property": "lattice thermal conductivity", "of": {"temperature_K": 300}, "method": {"name": "the phonons' Boltzmann equation with three-phonon, four-phonon and isotope scattering, and wave-like tunnelling between branches, on forces from r²SCAN+rVV10", "program": "Our DFT code, phono3py 4.13 and FourPhonon 1.3, with our own scripts for the force constants", "known_error": "In our test of r²SCAN near 300 K on 44 crystals that are bonded in three dimensions, it lay typically 13% above single crystals' measured values and 50% above polycrystals', and one in ten was off by a factor of 2."}, "notes": ["The conductivity is a mean over directions, for the perfect lattice as it is at 0 K, whether or not that survives to this temperature.", "The force constants were fitted to the forces in 118 randomly displaced supercells, without the long-range forces of Born charges, for which the crystal's gap in r²SCAN+rVV10 is too narrow.", "The strongest bonds set the cubic forces' share, which says little of a loosely held atom.", "The carriers' medians are weighted by the heat that each mode carries, and that of the free path needn't be the product of the other two. These medians follow whichever modes still carry the heat, so more scattering can raise them.", "Branches are counted from the lowest at each wavevector.", "The phonons' mesh has 735 wavevectors, and a listed mode's share of the heat is that of all its equivalent wavevectors together. The modes nearest Γ also stand for the longer waves that the mesh misses, so their shares, and those of the lowest frequencies, depend on the mesh.", "Tunnelling between branches is in the conductivity, and is left out of the shares of the heat and of the medians.", "The 4f levels of Nd, which scatter phonons and hold heat in a real crystal, are left out.", "An element's sites are numbered in the order in which the structure lists them.", "Wavevectors q are in the reciprocal axes of the conventional cell.", "Our tests of these vibrations against measurement had no crystal with a partly filled 4f shell in the core.", "The remaining notes are on the crystal's structure and ground state.", "Nd is calculated as trivalent, with its 4f electrons held in the core, so their moment and levels are left out. Its PAW file is pslibrary's, regenerated with an added f projector that was set by agreement with VASP."], "caution": "The crystal's structure or ground state is in some doubt; see the notes after the results.", "values": {"conductivity_W_per_m_K": 2.4, "conductivity_by_axis_W_per_m_K": {"a": 2.4, "b": 2.6, "c": 2.3}, "isotopically_pure_conductivity_W_per_m_K": 2.5, "conductivity_in_100_nm_grains_W_per_m_K": 1.9, "conductivity_by_axis_within_one_100_nm_grain_W_per_m_K": {"a": 1.8, "b": 2.0, "c": 1.8}, "frequency_below_which_heat_is_carried_in_100_nm_grains_cm-1": {"50%": 59, "90%": 128}, "percent_of_heat_by_the_lowest_three_branches_in_100_nm_grains": 53, "lattice_thermal_diffusivity_mm2_per_s": 1.5, "isochoric_heat_capacity_MJ_per_m3_K": 1.62, "heat_carriers": {"median_free_path_nm": 19, "median_speed_km_per_s": 2.1, "median_lifetime_ps": 8.1, "percent_of_heat_capacity_that_carries_half_the_heat": 1.6}, "frequency_below_which_heat_is_carried_cm-1": {"50%": 49, "90%": 119}, "percent_of_heat_by_frequency_cm-1": {"0 to 20": 10, "20 to 40": 30, "40 to 60": 21, "60 to 80": 14, "80 to 100": 8, "100 to 120": 7, "120 to 140": 5, "140 to 160": 2, "over 160": 3}, "percent_of_heat_by_branch": {"1": 22, "2": 17, "3": 24, "4": 5, "5": 3, "6": 3, "7 to 36": 27}, "modes_that_carry_the_most_heat": [{"branch": 3, "at": "q = (1/7, 0, 0)", "equivalent_wavevectors": 2, "frequency_cm-1": 26, "speed_km_per_s": 4.5, "lifetime_ps": 42, "percent_of_heat": 2.6}, {"branch": 3, "at": "q = (0, 1/15, 0)", "equivalent_wavevectors": 2, "frequency_cm-1": 22, "speed_km_per_s": 4.0, "lifetime_ps": 52, "percent_of_heat": 2.4}, {"branch": 3, "at": "q = (1/7, 1/15, 0)", "equivalent_wavevectors": 4, "frequency_cm-1": 33, "speed_km_per_s": 4.2, "lifetime_ps": 25, "percent_of_heat": 2.3}, {"branch": 3, "at": "q = (0, 0, 1/7)", "equivalent_wavevectors": 2, "frequency_cm-1": 24, "speed_km_per_s": 4.1, "lifetime_ps": 42, "percent_of_heat": 2.3}, {"branch": 1, "at": "q = (0, 1/15, 1/7)", "equivalent_wavevectors": 4, "frequency_cm-1": 16, "speed_km_per_s": 2.1, "lifetime_ps": 69, "percent_of_heat": 1.6}, {"branch": 3, "at": "q = (1/7, 0, 1/7)", "equivalent_wavevectors": 2, "frequency_cm-1": 34, "speed_km_per_s": 4.1, "lifetime_ps": 28, "percent_of_heat": 1.3}, {"branch": 1, "at": "q = (0, 1/15, 0)", "equivalent_wavevectors": 2, "frequency_cm-1": 12, "speed_km_per_s": 2.3, "lifetime_ps": 69, "percent_of_heat": 1.1}, {"branch": 3, "at": "q = (0, 1/15, 1/7)", "equivalent_wavevectors": 4, "frequency_cm-1": 35, "speed_km_per_s": 4.0, "lifetime_ps": 12, "percent_of_heat": 1.0}], "heat_capacity_weighted_anharmonic_linewidth_percent_of_frequency": 1.3, "cubic_forces_at_classical_thermal_displacements_percent_of_harmonic": 16, "four_phonon_percent_of_heat_carrying_phonons_scattering": 6, "tunnelling_percent_of_conductivity": 7}, "structure": {"cell": {"a": 8.479, "b": 4.178, "c": 8.383, "beta": 90.11}, "sites": [["Nd", "4e", 0.2255, 0.2216, 0.3733], ["Se", "4e", 0.1318, 0.7434, 0.1252], ["Se", "4e", 0.498, 0.6826, 0.3822]], "relaxed_in": "r²SCAN+rVV10", "starting_structure": "a calculated one from the Materials Project"}, "ground_state": {"method": "r²SCAN+rVV10", "program": "our DFT code", "energy_above_hull_meV_per_atom": 0, "magnetic_order_without_4f_moments": "none"}, "notes_on_the_results": {"notes": ["The conductivity would be 6% higher without four-phonon scattering, and unchanged in the relaxation-time approximation.", "Our own correction for the longest sound waves, which phono3py's mesh samples poorly, gives 10% of the conductivity.", "The grains' walls are taken to scatter every phonon. The conductivity in grains includes 0.18 W/(m K) of tunnelling, which was calculated again with the walls' scattering added to the modes' widths. The values by axis within one grain include tunnelling.", "Tunnelling isn't calculated again for the mean values without four-phonon scattering and with one isotope of each element, but is held at 0.17 W/(m K).", "By the fitted force constants, the lowest optical mode at Γ is 52 cm⁻¹, moving the atoms mostly along b, with 66% of its kinetic energy on Se (66% on Se2) and 34% on Nd; and the lowest mode of the waves that double the cell, at q = (1/2, 0, 0), is 40 cm⁻¹, moving the atoms mostly along c, with 54% of its kinetic energy on Se (45% on Se2) and 46% on Nd. Under 40 cm⁻¹ the fit can be off by tens of cm⁻¹, and can hide a weak instability. A mode can be low because its atoms are heavy, so these shares needn't show which atom is held most loosely.", "A separate calculation of its harmonic spectrum, by frozen waves, found no imaginary mode at its own wavevectors.", "The remaining notes are on the crystal's structure and ground state.", "Learned potentials relaxed some other structures of this formula and put them higher, and DFT didn't calculate them, so one may still be lower.", "In r²SCAN+rVV10, a gap as narrow as this crystal's is often half the real one, or less."]}, "run_times": {"this_property": ["Drawing of randomly displaced supercells: 2 s on 4 vCPUs (AMD EPYC).", "Our DFT code, r²SCAN+rVV10 single point, 122 runs: from 22 s (36 atoms, 18 k-points) to 6.1 min (60 atoms, 54 k-points) on 16 vCPUs, summing to 4.3 h.", "phono3py and FourPhonon, phonon Boltzmann transport with three-phonon scattering and randomly sampled four-phonon processes, after a fit of force constants to given forces (12 atoms, 735 three-phonon q-points): 4.4 min on 16 vCPUs (AMD EPYC).", "Together these used 71 vCPU-hours."]}}